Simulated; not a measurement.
{"title": "Diffusion of Al through hexagonal MoC, by C vacancies", "series": ["Al in conducting carbides, on a non-metal's site", "Guests in hexagonal MoC, on the C site"], "method": "Plane-wave PAW DFT in our DFT code, in a neutral periodic cell of the ideal crystal, of fixed size, at 0 K, with no zero-point energy or spin–orbit coupling. The learned potential PET-OMat-S 1.0 proposed starting structures, and gives none of the values. r²SCAN relaxed them with quicker settings: a 2×2×2 k-mesh, a smearing of 0.2 eV, coarser grids, larger cores for a host's late metals, and plane waves that fade out around 390 eV. r²SCAN's energies are single points at those structures, on a 6×6×6 mesh (interpolated from a coarser one) with that cutoff at 450 eV and a search for lower electronic and magnetic states, and are extrapolated from a smearing of 0.1 eV to none. PBEsol, RPBE and optB86b-vdW gave single points on the coarse mesh, with spin only where r²SCAN has moments and with those structures stretched to each one's own lattice, and take r²SCAN's correction for the mesh. HSE06 did likewise at r²SCAN's lattice, for r²SCAN's lowest form and highest saddle alone, though a hybrid on so coarse a mesh is unreliable in a conductor.", "search": "The potential found 19 forms and tried 144 paths between them. r²SCAN then made 18 relaxations, screened the saddles that could matter by single points, and made 12 climbing-image elastic bands, from bent starts. No saddle's vibrations were calculated. The search allows one vacancy, within 5.1 Å of the guest, and at most one host atom on a wrong site, so it leaves out clusters of vacancies. This is diffusion through the perfect lattice, while in a real film grain boundaries are often much faster.", "definitions": "The migration barrier is the highest saddle of the lowest path found on which the guest can travel without end, over the defect's lowest form. The pair has to travel as a whole, so the vacancy must also get round the guest, or leave it and come back. A binding energy is positive where the two attract. The activation energies are the highest saddle over the lone guest on its site, with and without the cost of making the vacancy, and hold at low temperature while few guests are paired. But where a vacancy costs less than the binding energy, most guests on these sites are paired in equilibrium, so the one with equilibrium vacancies counts from the pair, and equals the migration barrier. Clusters aren't allowed for. A guest that prefers another sort of site has to pay that difference too. A removed host atom goes to a reservoir at either of two limits. Each is where the host meets that pure element (body-centred cubic Mo; diamond) or, if that comes first, where the other element's vacancies cost nothing. Each method has its own limits, which are named as in r²SCAN. These are outer bounds, which ignore antisites, the host's other compounds and any that the guest would form. A relaxation volume is by how much the defect would swell the crystal at a fixed shape (which the bulk modulus also assumes), and directions are on the conventional cell's three axes.", "known_errors": "Against measurements, the main method's activation energies with equilibrium vacancies, taken at a pure element's chemical potential or midway between the two and not at these records' narrower limits, were 51% off on average (2.25 eV, and at worst 101% too high, for Mo in MoSi₂) for 10 cases in TiC, ZrC, NbC, NiAl, MoSi₂, TiSi₂, CoSi₂ and TiN, and 9 were too high. That misses our mark for the values. The other functionals erred alike. The cell's size and the search's limits explain a part. The rest, which wasn't tested, is probably that real samples are off stoichiometry, and diffuse by clusters of defects or along boundaries. So diffusion in a real film may be many decades faster. The barrier wasn't checked apart from the other terms. In tests, a final mesh 1.6 times as dense moved 9 barriers by 0.01 eV on average (0.4% of their size, and 0.03 eV at most), and 21 vacancies' formation energies by 0.03 eV on average (1.4% of their size, and 0.13 eV at most). Cells of twice the size moved 14 barriers by 0.09 eV on average (3.0% of their size, and 0.39 eV at most), and 12 vacancies' formation energies by 0.07 eV on average (2.3% of their size, and 0.29 eV at most). VASP in our DFT code's place moved 7 barriers by 0.01 eV on average (0.3% of their size, and 0.02 eV at most), and 4 vacancies' formation energies by 0.01 eV on average (0.3% of their size, and 0.02 eV at most). The search can miss a lower path or form. Of 53 routes that a test searched again, twice as hard and with other potentials, 4 ended with a saddle or a resting form over 0.1 eV lower, and 2 with one that much higher, by up to 23% of the barrier. Binding energies are less sure in proportion. The denser mesh moved 7 of them by 0.03 eV on average (9% of their size, and 0.06 eV at most), and the larger cells moved 10 by 0.04 eV (10%, and 0.14 eV at most).", "doubts": ["Some of these results are doubtful; see the notes after them."], "host": {"name": "hexagonal MoC", "structure": "WC type", "space_group": "P-6m2 (187)", "r²SCAN lattice constants, Å": [2.912, 2.912, 2.817], "r²SCAN bulk modulus, GPa": 365, "supercell": "128 sites, at least 11.27 Å from their images", "formation energy, eV per atom": {"r²SCAN": -0.21, "PBEsol": -0.23, "RPBE": -0.18, "optB86b-vdW": -0.23}, "r²SCAN mean Bader charges, e": {"Mo": 1.34, "C": -1.34}, "r²SCAN chemical potentials, in eV from the pure elements'": {"Mo-rich": {"Mo": 0.0, "C": -0.43}, "C-rich": {"Mo": -0.43, "C": 0.0}}}, "values": {"migration barrier, eV": {"r²SCAN": 2.39, "PBEsol": 2.22, "RPBE": 2.1, "optB86b-vdW": 2.24, "HSE06": 2.43}, "vacancy's formation energy, eV": {"against pure C": {"r²SCAN": 2.1, "PBEsol": 2.12, "RPBE": 1.87, "optB86b-vdW": 2.12}, "Mo-rich": {"r²SCAN": 1.68, "PBEsol": 1.67, "RPBE": 1.5, "optB86b-vdW": 1.67}, "C-rich": {"r²SCAN": 2.1, "PBEsol": 2.12, "RPBE": 1.87, "optB86b-vdW": 2.12}}, "activation energy with equilibrium vacancies, eV": {"Mo-rich": {"r²SCAN": 3.75, "PBEsol": 3.57, "RPBE": 3.31, "optB86b-vdW": 3.6}, "C-rich": {"r²SCAN": 4.18, "PBEsol": 4.02, "RPBE": 3.68, "optB86b-vdW": 4.05}}, "binding energy of the lowest pair, eV": {"r²SCAN": 0.31, "PBEsol": 0.31, "RPBE": 0.3, "optB86b-vdW": 0.31}, "activation energy at a fixed concentration of vacancies, eV": {"r²SCAN": 2.07, "PBEsol": 1.9, "RPBE": 1.81, "optB86b-vdW": 1.93}, "r²SCAN binding energy of a pair 5.04 Å apart, partly with the quicker settings, eV": 0.1, "the path's highest hop that moves the guest": {"in which": "the guest moves 1.55 Å", "its top over the lowest pair, eV": {"r²SCAN": 0.88, "PBEsol": 0.91, "RPBE": 0.88, "optB86b-vdW": 0.91}}, "directions": "That barrier is for travel within the (0 0 1) plane or any equivalent. A vacancy that goes further than 5.1 Å from the guest wasn't tried, and might open more directions at that barrier.", "migration barrier in all three dimensions (an upper bound), eV": {"r²SCAN": 4.68, "PBEsol": 4.94, "RPBE": 4.49, "optB86b-vdW": 4.79}, "agreement": "r²SCAN, PBEsol, RPBE and optB86b-vdW put the migration barrier from 2.10 to 2.39 eV, a spread of 12% of r²SCAN's value."}, "rates": {"about": "Each is log₁₀ of a rate in s⁻¹, as ν exp(−E/kT) with that functional's energy. ν is 18 THz, the frequency in a sine-shaped well of the limiting hop's r²SCAN height, length and mass. That leaves out the entropy and the number of equivalent hops, which can add two or more decades, and an error of 0.1 eV is 0.75 decades at 400 °C.", "one pair's passages over the highest saddle": {"100 °C": {"r²SCAN": -19.0, "PBEsol": -16.7, "RPBE": -15.2, "optB86b-vdW": -17.0}, "400 °C": {"r²SCAN": -4.6, "PBEsol": -3.3, "RPBE": -2.5, "optB86b-vdW": -3.5}, "800 °C": {"r²SCAN": 2.1, "PBEsol": 2.9, "RPBE": 3.4, "optB86b-vdW": 2.7}}}, "the lowest form, in r²SCAN": {"form": "The guest is on a site of C, 0.08 Å from its centre. Empty site: C (2.8 Å from the guest).", "guest's nearest atoms' distances, Å": {"Mo": [2.33, 2.33, 2.36, 2.36, 2.36, 2.36], "C": [2.81, 2.81, 2.82, 2.92, 2.92, 2.99, 3.0]}, "guest's Bader charge, e": 1.79, "guest's Bader volume, Å³": 5.2, "guest's moment, μB": 0.0, "relaxation volume, Å³": 10.4, "atoms around the guest (x y z from it, Å)": "Mo 0.00 -1.75 -1.54; Mo 0.00 -1.75 1.54; Mo 1.56 0.97 1.48; Mo -1.56 0.98 1.48; Mo -1.55 0.98 -1.48; Mo 1.56 0.97 -1.48; C 0.00 0.07 2.81; C 0.00 0.07 -2.81; C -1.40 -2.45 0.00; C -2.91 0.10 0.00; C 2.92 0.08 0.00; C 1.48 2.60 0.00; C -1.48 2.61 0.00"}, "the highest saddle, in r²SCAN": {"on a hop in which": "an atom of C moves 1.68 Å", "that atom's nearest atoms' distances, Å": {"C": [1.89], "Mo": [2.05, 2.06, 2.13, 2.13]}, "guest's nearest atoms' distances, Å": {"Mo": [2.33, 2.33, 2.36, 2.36, 2.37, 2.38], "C": [2.83, 2.83, 2.91, 2.93, 3.01, 3.03]}, "guest's Bader charge, e": 1.73, "guest's Bader volume, Å³": 5.5, "guest's moment, μB": 0.0, "relaxation volume, Å³": 12.8, "atoms around the guest (x y z from it, Å)": "Mo 0.01 -1.75 -1.53; Mo 0.01 -1.76 1.53; Mo 1.54 1.01 1.48; Mo 1.54 1.01 -1.48; Mo -1.57 1.00 1.47; Mo -1.57 1.00 -1.48; C -0.01 0.13 2.82; C -0.01 0.12 -2.83; C 2.91 0.12 0.00; C -2.93 0.12 0.00; C 1.46 2.63 0.00; C -1.50 2.63 0.00; C -0.33 -3.09 0.00"}, "path": {"about": "Energies here are r²SCAN's with the quicker settings, over form A, which is the lowest with the final ones. These hops can be repeated without end, and each round advances the guest by 2.52 Å along [1 -1 0] on average.", "forms": {"A": {"energy, eV": 0.0, "form": "The guest is on a site of C, 0.08 Å from its centre. Empty site: C (2.8 Å from the guest)."}, "B": {"energy, eV": 1.98, "form": "The guest is on a site of C, 0.21 Å from its centre. Empty or shared sites: C (2.7 Å from the guest), C (2.7 Å from the guest). An atom of C (3.3 Å from the guest) lies off the sites, 1.52 Å from an atom of C."}, "C": {"energy, eV": 1.58, "form": "The guest is on a site of C, 0.13 Å from its centre. Empty or shared sites: C (3.0 Å from the guest), C (3.0 Å from the guest). An atom of C lies off the sites, 1.93 Å from the guest."}, "D": {"energy, eV": 0.7, "form": "The guest lies off the sites, 1.58 Å from the nearest. Empty sites: C (1.6 Å from the guest), C (1.6 Å from the guest)."}}, "hops": [{"from": "A", "to": "B", "in which": "an atom of C moves 1.68 Å", "top, eV": 2.35}, {"from": "B", "to": "A", "in which": "an atom of C moves 1.68 Å", "top, eV": 2.35}, {"from": "A", "to": "C", "in which": "an atom of C moves 1.62 Å", "top, eV": 1.75}, {"from": "C", "to": "A", "in which": "an atom of C moves 1.62 Å", "top, eV": 1.75}, {"from": "A", "to": "D", "in which": "the guest moves 1.55 Å", "top, eV": 0.81}, {"from": "D", "to": "A", "in which": "the guest moves 1.55 Å", "top, eV": 0.81}]}, "notes_on_the_results": {"doubts": ["A host atom's hop limits the path, and atoms can take wrong sites well under its top. Cycles with two host atoms on wrong sites weren't tried, so the barrier is an upper bound."]}, "run_times": ["r²SCAN relaxation of the perfect supercell, in our DFT code (128 atoms): 54 s on 16 vCPUs (AMD EPYC).", "r²SCAN single points at the full cutoff, on the fine mesh with a search for lower electronic states, and on the coarse mesh, in our DFT code, 8 runs (127 to 128 atoms): 450 to 1,492 s each on 16 vCPUs (AMD EPYC, Intel Xeon).", "single points in PBEsol, RPBE, optB86b-vdW, in our DFT code, 4 runs (127 to 128 atoms): 96 to 1,855 s each on 8 vCPUs (AMD EPYC).", "relaxations of a reference crystal or molecule in each functional, in our DFT code, 8 runs (1 to 8 atoms): 5 to 15 s each on 8 vCPUs (AMD EPYC).", "a search for forms and paths with the learned potential PET-OMat-S 1.0, which only proposes structures (127 atoms): 2,323 s on 8 vCPUs (AMD EPYC).", "a stretch of the search for the lowest path, which is many r²SCAN relaxations and elastic bands, in our DFT code, 3 runs (127 atoms): 3 to 3,820 s each on 16 vCPUs (AMD EPYC).", "single points in HSE06, in our DFT code (127 atoms): 42 s on one H200.", "a search for single sites' forms with the learned potential PET-OMat-S 1.0, which only proposes structures, 2 runs (127 to 128 atoms): 94 to 516 s each on 4 vCPUs (AMD EPYC).", "r²SCAN relaxations of one site, in our DFT code, 2 runs (127 to 128 atoms): 56 to 106 s each on 8 vCPUs (AMD EPYC)."]}